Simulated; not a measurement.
{"formula": "Na3OsO4(OH)2", "space_group": "P2_1/m", "property": "orbital make-up of the electronic states", "method": {"name": "r²SCAN, with Löwdin's projections of the states", "program": "our DFT code", "known_error": "In our tests on 61 crystals, our DFT code and VASP agreed within 0.05 eV on a centre and 1 point on a share nine times in ten, but another choice of orbitals often changes a share by 10 to 60% of itself, and typically moves a centre by 0.1 eV, or by 0.3 for an early metal's d and 0.7 for a metal's p."}, "notes": ["Our DFT code projects the states on free atoms' orbitals, made orthogonal by Löwdin's method, and our own script averages over energy, so counts and shares are approximate.", "A shell's centre is the mean energy of the middle 80% of its filled states, over all its element's atoms, and its marks are the means around their 10% and 90% points. Its count includes its share of the bonds, so a formally empty shell has one too.", "What a shell has below the lowest energy that is counted, as in the 2s bands of N, O and F, is left out, so its count can be short.", "Energies are from the valence-band top, and states are counted down to −12 eV. A shell may have gaps between its marks, so its centre is a mean and needn't be a level. Weight in a distant band can pull a mark far out, and the centre too.", "The shares of the highest filled and the lowest empty state are means over any states that are degenerate with them. Those within 0.3 eV can differ, since a flatter band nearby can outweigh that state.", "The rest of the states lies in shells that aren't named, such as most elements' outer s, or in no orbital, as between the atoms. Most metals' empty p shells aren't projected on, so their neighbours' counts and shares take in part of that weight.", "These states are calculated without spin–orbit coupling, which would split Os 5d.", "The remaining notes are on the crystal's structure and ground state.", "The magnetic orders were compared without spin–orbit coupling, which is strong on Os, and can change which is lowest.", "r²SCAN can choose the wrong magnetic order, or give one to a crystal that really has none."], "caution": "The crystal's structure or ground state is in some doubt; see the notes after the results.", "structure": {"cell": {"a": 5.72, "b": 9.213, "c": 5.906, "beta": 118.01}, "sites": [["Na", "2e", 0.0179, 0.25, 0.4799], ["Na", "4f", 0.4542, 0.0726, 0.2492], ["Os", "2e", 0.7824, 0.25, 0.8789], ["O", "2e", 0.1322, 0.25, 0.0166], ["O", "2e", 0.4634, 0.25, 0.6077], ["O", "4f", 0.1776, 0.5821, 0.3541], ["O", "4f", 0.2572, 0.6085, 0.9283], ["H", "4f", 0.0149, 0.5288, 0.2505]], "relaxed_in": "r²SCAN", "starting_structure": "a measured one from the Crystallography Open Database"}, "values": {"filled_shells": {"Os 5d": {"electrons_per_atom": 4.8, "centre_eV": -6.27, "lower_mark_eV": -7.4, "upper_mark_eV": -2.5}, "O 2p": {"electrons_per_atom": 4.9, "centre_eV": -3.61, "lower_mark_eV": -6.9, "upper_mark_eV": -1.8}, "H 1s": {"electrons_per_atom": 0.3, "centre_eV": -6.45, "lower_mark_eV": -7.5, "upper_mark_eV": -4.3}}, "shares_within_0.3_eV_of_the_valence_band_top_percent": {"O 2p": 51, "Os 5d": 44, "the rest": 4}, "shares_within_0.3_eV_of_the_conduction_band_bottom_percent": {"O 2p": 49, "Os 5d": 46, "H 1s": 1, "the rest": 4}, "shares_of_the_highest_filled_state_percent": {"O 2p": 52, "Os 5d": 44, "the rest": 4}, "shares_of_the_lowest_empty_state_percent": {"O 2p": 49, "Os 5d": 44, "the rest": 6}}, "ground_state": {"method": "r²SCAN", "program": "our DFT code", "energy_above_hull_meV_per_atom": 0, "magnetic_order": "antiferromagnetic"}, "notes_on_the_results": {"notes": ["The remaining notes are on the crystal's structure and ground state.", "Without a U, the gap in r²SCAN of a compound with moments on an open d shell can be several times too narrow."]}, "run_times": {"this_property": ["Our DFT code, r²SCAN single point with density of states (48 atoms, 60 k-points, 360-point k-mesh for the density of states, spin-polarised): 4.7 min on 16 vCPUs (AMD EPYC)."]}}